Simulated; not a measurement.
{"property": "adsorption energy", "adsorbate": "SiMe2(NMe2)2", "adsorbate_name": "bis(dimethylamino)dimethylsilane", "adsorbate_formula": "C6H18N2Si", "surface": "Ir(111), with a quarter layer of O in fcc hollows (2×2)", "series": ["Adsorption of SiMe2(NMe2)2 on metals with adsorbed O, changing the metal, with its usual cover of O"], "definition": "The energy of the slab with one adsorbate, less those of the relaxed clean slab and the free adsorbate, so that a negative one means binding. It has no zero-point, thermal or spin–orbit term.", "method": "Plane-wave PAW DFT, with a dipole correction and Gaussian smearing of 0.2 eV, extrapolated to none. r²SCAN+rVV10 relaxed the slabs at a cutoff of 570 eV with a shifted 2×2 mesh, and their energies are single points with a shifted 3×3 mesh. rev-vdW-DF2 and vdW-DF2 each relaxed the lowest structure and its references again, with no search of its own (so a looser form may be lower in it) and with the slab scaled to its own lattice, at 510 eV (570 for vdW-DF2). The free adsorbate is in a box, at Γ with 0.01 eV of smearing, relaxed from a conformer that the learned potential OrbMol chose. The DFT code's cutoffs are the middle of a smooth edge, and its single points have its search for lower electronic states. The slab's runs have no spin.", "slab": "The slab was cut from the bulk crystal, with 4 atomic layers. The lowest 2 are held at the bulk's places. Its cell has 64 Ir and 4 O, and one adsorbate on one side, which is 0.98 per nm².", "search": "The learned potential PET-MAD with D3 and another learned potential proposed poses from 240 starts and 48 further moves. DFT took a few steps in 10 trials, and went on to relax 4. The search was for the whole molecule, and didn't look for its reactions, whose products may lie much lower. Starts were put in contact, so a barrier may lie between the gas and a structure here.", "known_errors": "This sort of face wasn't checked against measurements. On others r²SCAN+rVV10 mostly bound small adsorbates too strongly, with mean errors of 23% for atoms, radicals and CO on bare metals, 31% for other molecules there and 41% on bare conducting compounds. Against the RPA on its own structures, on Cu, Ru, Mo and TiN, r²SCAN+rVV10 bound molecules more strongly by 0.42 eV on average (44%, in 38 cases), and atoms and radicals by 0.45 eV (12%, in 17). rev-vdW-DF2 did so by 21% and 13%. In 70 random cases, two searches that were at least as thorough as this one differed by over 0.05 eV in five (by up to 1.2 eV, or about 50%), and in a sixth only one of them found a minimum with the molecule whole. So a lower structure is missed in a few per cent or more. In 25 cases, 1.3 to 2 times the area moved the energy by 0.02 eV on average (1%), and 0.19 at most. On ten metallic faces two more held layers moved CO's and O's energies by 0.06 eV on average (2%), and by 0.13 at most. ", "adsorption_energy_eV": {"r²SCAN+rVV10": -1.66, "rev-vdW-DF2": -1.39, "vdW-DF2": -0.97}, "agreement": "The 3 functionals agree on the sign. They span 0.69 eV, or 42% of r²SCAN+rVV10's value.", "log10_of_the_desorption_rate_per_s": {"about": "Only an estimate, which takes the binding energy for the barrier. Its prefactor of 1e16 per second is assumed, and could be off by two or three powers of ten. Each 0.1 eV of error in the energy is about another, and r²SCAN+rVV10 mostly binds too strongly, so the true rate is probably higher, and may lie outside the range. A reaction may come first.", "150 °C": {"r²SCAN+rVV10": -4, "range_over_the_functionals": [-4, 4]}, "300 °C": {"r²SCAN+rVV10": 1, "range_over_the_functionals": [1, 7]}}, "in_r²SCAN+rVV10": {"geometry": {"about": "A bond here is a distance within 0.4 Å of the sum of two covalent radii, or 0.3 Å with H.", "binding": "2 of its H are each bonded to 1 Ir of the surface.", "bonds_to_the_surface": {"adsorbate H (which had bonds to 1 C) to surface Ir": {"ang": [1.87, 1.87], "bond_index_ICOBI": [0.13, 0.13]}}, "height_of_its_lowest_C_over_the_outermost_O_ang": 1.72, "its_most_changed_bonds_free_and_adsorbed_ang": {"C–H": [[1.098, 1.187], [1.1, 1.188], [1.089, 1.098], [1.098, 1.09]], "C–N": [[1.448, 1.4], [1.448, 1.401], [1.445, 1.455], [1.445, 1.455]], "Si–N": [[1.724, 1.755], [1.724, 1.755]]}, "largest_move_in_the_slab_but_for_H_ang": {"O": 0.04}, "shortest_distance_to_its_periodic_images_ang": 3.86}, "parts_of_the_energy_eV": {"straining_the_slab": 0.05, "straining_the_adsorbate": 0.55, "between_its_periodic_images_without_the_slab": -0.01, "joining_the_two_in_those_shapes": -2.25}, "rVV10's_term_within_the_whole_eV": -0.85, "bader_charges_e": {"net_on_the_adsorbate's_atoms": 0.46, "at_its_closest_bonds_before_and_after": {"adsorbate H (which had bonds to 1 C)": [-0.03, -0.05], "surface Ir": [-0.06, -0.05]}}, "dipole_of_the_free_adsorbate_debye": 0.06, "work_function_clean_and_covered_eV": [5.76, 3.96], "d_band_centre_of_the_clean_site_from_the_fermi_level_eV": {"Ir": -2.27}, "other_relaxed_structures": [{"binding": "1 of its H is bonded to 1 Ir of the surface.", "closest_bonds": ["adsorbate H (which had bonds to 1 C) to surface Ir, 1.79 Å"], "energy_from_the_same_zero_eV": -1.53}, {"binding": "2 of its N are each bonded to 1 Ir of the surface.", "closest_bonds": ["adsorbate N (which had bonds to 2 C and 1 Si) to surface Ir (which had 1 O among its neighbours), 2.43 Å", "adsorbate N (which had bonds to 2 C and 1 Si) to surface Ir, 2.52 Å"], "energy_from_the_same_zero_eV": -1.3}], "structure": {"about": "In Å, from the slab's nearest atom, with z along the outward normal.", "cell_ang": [[10.844, 0.0, 0.0], [-5.422, 9.391, 0.0], [0.0, 0.0, 29.0]], "adsorbate": ["Si 1.14 2.45 4.32", "C 1.45 2.29 6.15", "H 1.50 3.28 6.61", "H 0.64 1.73 6.63", "H 2.38 1.78 6.39", "C -0.43 3.37 3.95", "H -1.29 2.84 4.37", "H -0.61 3.48 2.87", "H -0.40 4.37 4.38", "C -0.10 0.32 2.98", "N 0.99 0.81 3.72", "C 2.06 -0.16 3.90", "H -0.39 -0.69 3.27", "H -0.95 0.99 2.94", "H 0.21 0.16 1.85", "H 2.76 0.17 4.66", "H 2.62 -0.31 2.96", "H 1.65 -1.13 4.20", "C 3.87 2.94 3.88", "N 2.49 3.39 3.71", "C 2.38 4.59 2.99", "H 3.91 2.09 4.56", "H 4.49 3.75 4.28", "H 4.30 2.63 2.92", "H 1.38 5.01 2.96", "H 2.66 4.42 1.85", "H 3.13 5.34 3.28"], "nearest_atoms_of_the_slab": ["Ir 0.00 0.00 0.00", "Ir 2.70 4.68 0.00", "O -2.71 1.56 1.27", "O 0.00 6.25 1.27", "O 2.69 1.56 1.24", "Ir 4.13 2.37 0.03", "Ir 2.72 -0.07 0.03", "Ir 1.28 2.38 0.02", "Ir -0.02 4.63 0.03", "Ir -1.32 2.38 0.03", "O -0.01 -3.13 1.27", "Ir 1.40 -2.33 0.04", "Ir 5.42 4.63 0.04", "Ir 1.40 7.07 0.04", "Ir -2.72 -0.07 0.04", "Ir -1.42 -2.32 0.04", "Ir 6.72 2.37 0.04", "Ir -2.72 4.69 -0.04", "Ir 4.01 -2.33 0.04"]}}, "as_the_other_functionals_relaxed_it": {"rev-vdW-DF2": {"lattice_longer_by_percent": 0.6, "bond_from_its_H_to_Ir_ang": 1.91}, "vdW-DF2": {"lattice_longer_by_percent": 4.0, "binding": "Its H is near enough to the surface's Ir for a long or partial bond.", "distance_from_its_H_to_Ir_ang": 2.16}}, "orbital_levels_from_the_vacuum_eV": {"about": "An empty level within 1.2 eV of the vacuum is left out.", "r²SCAN+rVV10": {"free_adsorbate": {"highest_filled": -4.92}}}, "runs_below": "They are those on the slab with its adsorbate, and any that ran out of memory. The references' had like inputs, and are left out with their warnings. The first steps were stopped after six on purpose, which the DFT code can call a failure.", "run_times": ["relaxations with a learned potential, and not DFT (95 atoms): 36 s on one shared H100.", "search for poses with the learned potential PET-MAD-S 1.6.0 and D3 (95 atoms): 1,105 s on 16 vCPUs (Intel Xeon).", "r²SCAN+rVV10 first steps from several poses in the DFT code, 3 runs (95 atoms): 521 to 3,000 s each on 8 vCPUs (AMD EPYC, Intel Xeon).", "r²SCAN+rVV10 relaxation, 4 runs (95 atoms): 386 to 743 s each on 8 vCPUs (AMD EPYC, Intel Xeon).", "r²SCAN+rVV10 single point, 3 runs (95 atoms): 431 to 944 s each on 8 vCPUs (AMD EPYC, Intel Xeon).", "rev-vdW-DF2 relaxation (95 atoms): 643 s on 8 vCPUs (Intel Xeon).", "rev-vdW-DF2 single point (95 atoms): 566 s on 8 vCPUs (Intel Xeon).", "vdW-DF2 relaxation (95 atoms): 471 s on 8 vCPUs (AMD EPYC).", "vdW-DF2 single point (95 atoms): 203 s on 16 vCPUs (Intel Xeon)."]}